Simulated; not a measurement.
{"title": "On bare α-MoO₃(010), Hacnac hands one acnac to one Mo atom, while the rest of it bonds to an O atom", "sort": "barrier of a ligand's transfer to an oxide", "process": "A model of a step in thermal atomic layer etching. Materials and reagents are varied systematically, so this pair needn't be a known or workable etch.", "equation": "O* + Hacnac → O–H* + acnac*", "notation": "A star marks what is bound to the surface. Each gas is the one written molecule, though some would condense or form dimers, as those of Al and Ga do strongly. acnac is 4-iminopent-2-en-2-olate.", "surface": "bare α-MoO₃(010). The reacting atom is one of the top Mo atoms, chosen for its low coordination. It starts with 6 O as neighbours. Only paths that hand the ligand to that atom were searched.", "series": [{"series": "On oxides, Hacnac hands one acnac to a metal atom, while the rest of it bonds to an O atom", "what_changes": "the surface", "here": "bare α-MoO₃(010)"}, {"series": "On bare α-MoO₃(010), HL hands one L to one Mo atom, while the rest of it bonds to an O atom", "what_changes": "the ligand L", "here": "acnac"}], "method": {"slab": "The slab was cut from the bulk crystal, with one double layer of octahedra, of which the lower Mo and two in three of their O are held. For this record DFT relaxed all but the 27 held atoms of the slab's 72 (Mo₁₈O₅₄), in a periodic cell of 11.04 by 11.71 Å at 90° (1.29 nm²) that is 22.5 Å high.", "dft": "Plane-wave PAW DFT, with a cutoff of 540 eV (around which the plane waves fade out), the Γ point alone, Gaussian smearing of 0.02 eV and a dipole correction. Each gas is one molecule in a box, at the same cutoff. Structures were converged on r²SCAN+rVV10's own forces, to 0.03 eV/Å unless a doubt says otherwise, by our optimiser, in which a learned potential only chooses the next point. Each energy is then a single point with a search for lower electronic states, magnetic ones included. The values in HSE06-D3(BJ), rev-vdW-DF2, RPBE and ωB97M-V are such single points on r²SCAN+rVV10's structures, and not those methods' own minima or saddles. RPBE has no dispersion term, so can put a state that dispersion binds, as it does a large adsorbed molecule, far too high.", "search": "Paths were searched with the potential PET-MAD (PET-MAD-S 1.6, learned from r²SCAN without spin), with D3(BJ) added. From 16 choices of reacting atoms it relaxed 361 poses with the bonds half made, tried to climb from 49 of them to saddles, and drove the bonds from 30 other starts, and found 30 paths, repeats included. The choices were of these sorts: H goes to a terminal O of the same Mo atom; H goes to a bridging O of the same Mo atom; H goes to a terminal O that isn't bonded to that Mo atom; H goes to a bridging O that isn't bonded to that Mo atom. 2 of the lowest paths were then tried in the DFT run that was kept. A path, or another reaction altogether, may exist.", "warnings": "The optimiser's points go through the program's interface for dynamics, which can warn of a trajectory's energy whenever the search jumps to an unrelated structure. A real change of electronic state at a given structure shows against its single point, and is then listed as a doubt."}, "known_errors": ["This sort of step hasn't been checked against measurements on surfaces.", "A search with twice the effort and another seed led DFT to a highest saddle or a product over 0.1 eV lower in 8 of 28 repeated cases (by up to 1.19 eV), and to another sort of outcome in 3. On bare oxides alone, it found a lower one in 4 of 7. A finer k-mesh changed 14 cases' energies by 0.003 eV on average (0.4% of their mean size), and by at most 0.01.", "Molecules and crystals passed our check of the changes between like cases, against measured or tabulated enthalpies, which include the vibrations that these energies lack. r²SCAN+rVV10's mean errors, with their shares of the enthalpies' mean size, were 0.17 eV (5%) for 19 sublimations of halides, 0.10 eV (9%) for 13 gaseous dimers and adducts, 0.31 eV (33%) for 9 gas reactions that each exchange two to four F for Cl (half of it from InF₃ alone) and 0.33 eV (35%) for 4 reactions that form gaseous acetylacetonates. In the first two groups its values mostly lie above the enthalpies. On r²SCAN+rVV10's structures the four shares were 4, 8, 50 and 52% in HSE06-D3(BJ); 11, 10, 39 and 46% in rev-vdW-DF2; 43, 42, 41 and 53% in RPBE; 4, 5, 35 and 24% in ωB97M-V.", "Energies are electronic ones, extrapolated to no smearing, with no zero-point, thermal or entropy terms and no spin–orbit coupling. They hold for this slab and coverage, and the slab's size wasn't varied for this case."], "doubts": ["The face's indices are those of the setting Pbnm. The slab is one sheet, which is too thin for a step that removes Mo.", "Some of these results are doubtful; see the notes after them."], "reacting_bonds": {"where_the_product's_search_began": "H goes to a bridging O of the same Mo atom", "bonds_to_form": ["N80–Mo55", "H73–O48"], "bonds_to_break": ["H73–N80"], "bonds_free_to_break_or_stay": ["O48–Mo55"]}, "outcome": "No path for this step was found, so the barrier is unknown. The search ended thus: “The search hadn't ended after 540 DFT calculations.” The product is the lowest that a separate search with the potential found, relaxed by DFT.", "values": [{"quantity": "barrier", "definition": "No path was found.", "eV": null}, {"quantity": "adsorption energy", "definition": "The energy of the adsorbed complex less that of the reactants apart. It's negative where the gas binds, before it reacts. Only places near the reacting sites were searched.", "eV": {"r²SCAN+rVV10": -0.62, "HSE06-D3(BJ)": -0.42, "rev-vdW-DF2": -0.61, "RPBE": -0.03}, "agreement": "The slab's 3 methods with dispersion agree on the sign, and span 0.20 eV, or 32% of r²SCAN+rVV10's value."}, {"quantity": "reaction energy, with further reactions", "definition": "The energy of the surface after the step less that of the reactants apart. It's negative where the step releases energy. It isn't that of the equation as written, since other bonds have changed too (in the surface after the step, O37–H73 formed).", "eV": null, "withheld_because": ["The surface after the step isn't the equation's product, since H73–O48 parted again as it relaxed."]}], "notes": ["DFT also converged a saddle of a proposed path, at +0.63 eV from the reactants apart, which isn't on the path that is given.", "HSE06-D3(BJ)'s values are less sure, since the program warned of the surface before the step, the adsorbed complex and the surface after the step (dispersion reference change, gap may close).", "D3's coefficients for Mo switch near these structures, by a step of about 0.15 eV for each such atom, so HSE06-D3(BJ)'s values, and any that build on them, are less sure."], "states": {"about": "All of these are r²SCAN+rVV10's, unless a key names another method. An atom's number is its place in the cell, and a bonded neighbour is any atom within about 1.3 times the sum of the covalent radii, which at a saddle can be a mere contact. Energies count from the surface before the step, with any arriving gas far away. Stiff vibrations are the harmonic ones above 1300 cm⁻¹, of the atoms around the reacting bonds alone. Atoms' moments are Hirshfeld's. A slab's gap and edges are those of the whole thin slab at its k-points, surface states and underside included, so they aren't the material's own. Where a molecule has no bound empty level, its LUMO is a state of its box. The dipole is the whole cell's, and is positive where its positive end is on top.", "in_order": [{"state": "the surface before the step", "is": "a minimum", "lengths_Å": {"O48–Mo55": 2.18}, "bonded_neighbours_Å": {"O48": "Mo57 1.75, Mo55 2.18", "Mo55": "O64 1.67, O46 1.75, O37 1.93, O43 1.94, O48 2.18, O28 2.40"}, "bader_charges_e": {"O48": -0.96, "Mo55": 2.8}, "gap_eV": {"r²SCAN+rVV10": 2.68, "HSE06-D3(BJ)": 3.66}, "band_edges_from_the_vacuum_eV": {"r²SCAN+rVV10": {"highest_filled": -9.24, "lowest_empty": -6.57}, "HSE06-D3(BJ)": {"highest_filled": -9.99, "lowest_empty": -6.33}}, "dipole_e_Å": 0.03}, {"state": "the arriving gas", "is": "a molecule of C₅H₉NO", "lengths_Å": {"H73–N80": 1.02}, "stiff_vibrations_per_cm": [1371, 1424, 1586, 3351, 3684], "bonded_neighbours_Å": {"H73": "N80 1.02", "N80": "H88 1.00, H73 1.02, C78 1.34"}, "bader_charges_e": {"H73": 0.51, "N80": -1.27}, "homo_lumo_gap_eV": {"r²SCAN+rVV10": 3.9, "HSE06-D3(BJ)": 4.72}}, {"state": "the adsorbed complex", "is": "a minimum off the path, the lowest that was found with the gas whole, which may lie at another site", "energy_eV": -0.62, "lengths_Å": {"H73–N80": 1.02, "H88–O71": 2.12, "H73–O70": 2.27}, "stiff_vibrations_per_cm": [1355, 1429, 1584, 3313, 3577], "bonded_neighbours_Å": {"O70": "Mo61 1.67", "O71": "Mo62 1.68", "H73": "N80 1.02", "N80": "H88 1.01, H73 1.02, C78 1.32", "H88": "N80 1.01"}, "bader_charges_e": {"O70": -0.75, "O71": -0.79, "H73": 0.52, "N80": -1.26, "H88": 0.46, "sum over the atoms from the gas": 0.41}, "moments_muB": {"cell": 0.0, "Mo55": 0.04}, "gap_eV": {"r²SCAN+rVV10": 0.03, "HSE06-D3(BJ)": 0.1}, "dipole_e_Å": 0.86}, {"state": "the surface after the step", "is": "a minimum", "lengths_Å": {"N80–Mo55": 2.09, "H73–O48": 1.57, "H73–N80": 3.18, "O48–Mo55": 3.2}, "stiff_vibrations_per_cm": [1428, 1481, 3021, 3501], "bonded_neighbours_Å": {"O48": "Mo57 1.72", "Mo55": "O64 1.67, O46 1.76, O43 1.93, O74 2.00, N80 2.09", "H73": "O37 1.00", "N80": "H88 1.02, C78 1.32, Mo55 2.09"}, "bader_charges_e": {"O48": -0.9, "Mo55": 2.72, "H73": 0.65, "N80": -1.28, "sum over the atoms from the gas": 0.34}, "gap_eV": {"r²SCAN+rVV10": 1.62, "HSE06-D3(BJ)": 2.31}, "band_edges_from_the_vacuum_eV": {"r²SCAN+rVV10": {"highest_filled": -6.58, "lowest_empty": -4.96}, "HSE06-D3(BJ)": {"highest_filled": -7.03, "lowest_empty": -4.72}}, "dipole_e_Å": 1.17, "other_bonds_since_the_reactants": "O37–H73 and Mo55–O74 formed, and O28–Mo55 and O37–Mo55 parted"}]}, "structures": {"about": "Positions in Å of the reacting groups and the atoms that hold them, with the vacuum along +z. The minima and saddles are r²SCAN+rVV10's. The slab is periodic in its plane, so two bonded atoms may be printed a cell apart.", "the surface before the step": "O28 0.91 11.70 8.18; O37 2.75 11.70 10.04; O43 -0.93 11.70 10.04; O46 0.91 13.72 10.31; O48 0.91 9.82 10.31; Mo55 0.92 11.99 10.56; Mo57 0.92 8.09 10.56; O64 0.91 11.84 12.22", "the surface after the step": "O28 0.90 11.67 8.04; O37 2.76 11.63 10.01; O43 -0.98 11.76 10.29; O46 0.97 13.77 10.52; O48 1.08 9.78 10.47; Mo55 0.16 12.62 11.59; Mo57 0.93 8.06 10.57; O64 -0.84 13.61 12.50; H73 2.24 10.82 10.27; O74 -0.03 11.00 12.74; C75 0.35 10.63 13.93; C76 -0.46 9.56 14.55; C77 1.43 11.23 14.55; C78 2.19 12.25 13.95; C79 3.37 12.78 14.68; N80 1.88 12.76 12.77; H81 -1.50 9.87 14.57; H82 -0.41 8.66 13.93; H83 -0.11 9.33 15.56; H84 1.72 10.88 15.53; H85 4.10 11.98 14.83; H86 3.85 13.60 14.15; H87 3.06 13.13 15.67; H88 2.53 13.48 12.47"}, "notes_on_the_results": {"doubts": ["By the surface after the step, O37–H73 formed too. The equation doesn't show that, and the energies include it.", "By the surface after the step, Mo55 has lost 2 further bonds and risen 1.0 Å. So this path also pulls that atom from its site, and says little about the step at a more open one.", "In the adsorbed complex the gap has closed, or nearly, so electrons have probably moved in a way that this functional and cell describe poorly."]}, "run_times": ["search for a molecule's low forms with the learned potential OrbMol-v2 (16 atoms): 68 s on 8 vCPUs (Intel Xeon).", "search for the step's paths with the learned potential PET-MAD and D3(BJ), 2 runs (88 atoms): 6,233 to 7,224 s each on 16 vCPUs (AMD EPYC).", "r²SCAN+rVV10 relaxation, with the learned potential PET-MAD choosing the steps, 16 runs (72 to 88 atoms): 51 to 1,192 s each on 16 vCPUs (AMD EPYC, Intel Xeon).", "r²SCAN+rVV10 single point, with a search for lower electronic states, 16 runs (72 to 88 atoms): 62 to 748 s each on 16 vCPUs (AMD EPYC, Intel Xeon).", "r²SCAN+rVV10 relaxation of a molecule in the DFT code, with the learned potential PET-MAD choosing the steps (16 atoms): 58 s on 8 vCPUs (AMD EPYC).", "r²SCAN+rVV10 single point of a molecule in the DFT code, with a search for lower electronic states (16 atoms): 67 s on 8 vCPUs (AMD EPYC).", "r²SCAN+rVV10 search for saddles and their ends in the DFT code, with the learned potential PET-MAD choosing the steps, 2 runs (88 atoms): 6,170 to 8,313 s each on 16 vCPUs (AMD EPYC).", "search for the lowest product with the learned potential PET-MAD and D3(BJ) (88 atoms): 670 s on 16 vCPUs (AMD EPYC).", "rev-vdW-DF2 single point of a molecule in the DFT code, with a search for lower electronic states (16 atoms): 46 s on 8 vCPUs (AMD EPYC).", "RPBE single point of a molecule in the DFT code, with a search for lower electronic states (16 atoms): 22 s on 8 vCPUs (Intel Xeon).", "HSE06-D3(BJ) single point of a molecule in the DFT code, with a search for lower electronic states (16 atoms): 154 s on 8 vCPUs (Intel Xeon).", "ωB97M-V single point of a molecule in the DFT code, with a search for lower electronic states (16 atoms): 369 s on 8 vCPUs (Intel Xeon).", "rev-vdW-DF2 single point, with a search for lower electronic states, 4 runs (72 to 88 atoms): 36 to 184 s each on 16 vCPUs (AMD EPYC, Intel Xeon).", "RPBE single point, with a search for lower electronic states, 4 runs (72 to 88 atoms): 22 to 225 s each on 16 vCPUs (AMD EPYC, Intel Xeon).", "HSE06-D3(BJ) single point, with a search for lower electronic states, 2 runs (72 to 88 atoms): 12 to 15 s each on one H200.", "ωB97M-V single point, with a search for lower electronic states, 2 runs (72 to 88 atoms): 26 to 34 s each on one H200.", "r²SCAN+rVV10 force constants by finite differences in the DFT code, 4 runs (72 to 88 atoms): 226 to 6,250 s each on 16 vCPUs (AMD EPYC, Intel Xeon).", "r²SCAN+rVV10 force constants by finite differences in the DFT code (16 atoms): 147 s on 8 vCPUs (AMD EPYC).", "HSE06-D3(BJ) single point, with a search for lower electronic states, 2 runs (88 atoms): 317 to 1,300 s each on 16 vCPUs (AMD EPYC, Intel Xeon)."]}